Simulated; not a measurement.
{"material": "amorphous SiO₂/largely crystalline HfO₂ with an oxide layer of 75% Ti and 25% Mo", "family": "dipole layers between amorphous silica and largely crystalline hafnia", "design": {"dopant": "Ti", "codopant": "Mo", "share": 25}, "added_cations_1e14_per_cm2": {"Mo": 1.81, "Ti": 5.44}, "method": "Learned potentials made this structure. NEP89 quenched the two films, and PET-MAD relaxed them, and then, with every mass set to 25 u, melted the middle of the stack at 5000 K, held it at 3200 K for 4.5 ps, cooled it to 1400 K in 9 ps and then to 100 K, and relaxed it. r²SCAN in our DFT code at 500 eV (PAW, Γ point, dipole correction) then relaxed it for up to 12 steps, towards 0.12 eV/Å. Atoms tagged 0 stayed where the potentials put them, and those tagged 2 moved as one body. The undoped stacks' and crystalline oxides' values were calculated beforehand in our DFT code, with the same PAW files. A threshold shift is the vacuum step of a blank, which is the same stack with a layer of HfO₂, less this stack's.", "check_against_measurements": {"summary": "This method missed its check against measured shifts twice. At first, against the stack with no layer, only three of La, Al, Y, Mg and Sc had the right sign, where four were asked. The blank was brought in after that, and Ti, Ta, Sr and three lanthanides were tried, the last with Y standing in for them in the melt. Differences between layers were then 0.32 V off (root mean square), where 0.25 was allowed and predicting no change gives 0.44. Against the blank, ten of the 11 shifts were too negative, and two of the three measured as positive weren't reproduced. The most negative shift was about twice the largest reported for it, and for the four new elements with negative measured shifts, differences were no better than predicting none. So the check supports a large change's direction, and not its size. Most measured doses are unknown, and two values are inferred from abstracts. The other elements, and the gap, thickness and energy, are unchecked.", "properties": {"threshold shift": {"bar": "missed, with differences between layers 0.32 V off, where 0.25 was allowed and predicting no change gives 0.44, and two of three measured positive shifts not reproduced", "least_change_taken_as_resolved": "0.75 V"}}}, "limits": "There is no silicon channel, gate metal or fixed charge, and the layer was put at the interface by hand. The potentials have no explicit long-range electrostatics. PET-MAD's energies favour large dipoles more than r²SCAN's do, so it probably exaggerates differences between layers. The slab's free faces can set its gap. The melt's height is fixed by an assumed volume for each oxide, which the added thickness mostly repeats.", "zero_of_the_shifts": "The blank only adds HfO₂ to HfO₂, which should shift nothing, yet its vacuum step lies 0.26 ± 0.05 V from that of the stack with no layer, for an unknown cause. So the zero of these shifts is unsure by about that much, and those from the blank were mostly more negative than the measured ones. This layer's mean shift is negative from the blank and positive from the stack with no layer, so the calculation doesn't show which way it moves a threshold.", "cells": 125, "threshold_shift_V": {"mean": -0.128, "standard_error": 0.061}, "added_thickness_angstrom": {"mean": 2.98, "standard_error": 0.023}, "slab_gap_r2SCAN_plus_HSE06_opening_eV": {"mean": 3.521, "standard_error": 0.048}, "energy_per_cation_from_crystalline_oxide_eV": {"mean": 0.109, "standard_error": 0.031}, "single_cells_shifts_V": [0.05, -0.36, -0.85, 0.09, 0.0, 0.31, -0.16, -1.8, -0.27, -0.12, -0.03, 0.94, -0.38, -0.55, 0.72, -0.24, 0.56, -0.09, 0.06, -0.66, -0.18, -0.51, 0.1, 0.23, 0.18, -0.8, -0.42, 0.09, 0.19, -0.77, -0.83, -0.28, -0.09, 0.46, -0.03, -0.14, 0.03, -0.3, 0.14, 0.24, -0.85, -0.41, -1.48, 0.43, 0.82, 0.38, 0.88, 0.04, 0.21, 0.12, 0.49, 0.37, 0.42, 0.34, 0.17, 0.39, 0.71, -0.95, 0.19, -0.98, 2.65, -1.58, -0.86, -0.17, 1.21, -0.65, -1.39, -0.31, -0.43, 0.59, 0.37, -0.55, 0.65, -2.1, -1.11, -0.32, -1.49, -0.38, -1.52, 0.75, -0.11, 0.6, -0.17, 0.24, 0.48, -0.85, -0.93, -0.52, -0.53, 1.06, -0.65, 0.13, -0.25, -0.17, 0.01, -0.02, -1.63, -0.74, -0.22, 0.66, 0.71, -0.09, -0.27, -0.14, -0.54, 0.0, -0.28, -0.13, -0.43, -0.17, -0.69, 0.79, -0.6, 0.32, -0.5, 1.1, 0.37, 0.06, -0.06, -0.6, -0.73, -0.09, 0.45, 0.86, -0.92], "report": "Means over 125 cells, each ± its standard error. Learned potentials melted, quenched and relaxed them, and r²SCAN relaxed their middles further.\nLeft out: 2 because the gap was under 0.2 eV; 1 because an atom of the melt reached an outer face.\nThreshold shift from the blank: −0.13 ± 0.06 V. Single cells scatter by 0.68 V, with quartiles of −0.53, −0.11 and +0.31 V.\nThat is a dipole of −0.05 ± 0.02 D for each added cation, counted positive where the hafnia's side is positive.\nFrom the stack with no layer, the shift would be +0.13 ± 0.07 V. The check against measurements didn't settle which zero is better. The two zeros give opposite signs here.\nFormal ionic charges on the same atoms, with no electronic screening, would give −0.41 ± 0.34 V from the blank.\nIn 4 of the cells, HSE06 at fixed atoms moves the shift by −0.02 ± 0.02 V. That isn't included.\nNo measured shift was compared for Mo.\nMeasured with Ti alone, in other stacks: about +0.25 V for 1 nm of its oxide (Maeng et al., Applied Physics Letters 96, 082905, 2010).\nMo: effective coordination number 4.1, with Mo–O bonds of 1.80 Å. Of its oxygens, 15% also bind Si and 42% Hf. Its depths have a standard deviation of 1.5 Å.\nTi: effective coordination number 4.3, with Ti–O bonds of 1.87 Å. Of its oxygens, 29% also bind Si and 54% Hf. Its depths have a standard deviation of 1.9 Å.\nAgainst the stack with no layer, Si–O–Si bridges change by −0.9 ± 0.2 a cell, and oxygens on just one Si by +1.8 ± 0.3. Against the blank, whose HfO₂ itself opens about two bridges, they change by +1.2 ± 0.2 and −2.3 ± 0.3.\nThickness added to the stack with no layer: +2.98 ± 0.02 Å. The melt was held 2.82 Å taller, by an assumed 38.8 Å³ for each added cation with its oxygen, so this thickness mostly repeats an input.\nGap of the whole slab: 3.52 ± 0.05 eV, against 5.09 in the blank. It is r²SCAN's mean of 2.43 eV, plus the 1.09 eV that HSE06 adds in 4 of the cells.\nIn r²SCAN the highest filled state lies 95% on O, with 42% in the two unmelted outer layers. In r²SCAN the lowest empty state lies 50% on Mo, 35% on O, 13% on Ti, with 0% in the two unmelted outer layers. A state's shares are as our DFT code divides it among the atoms, and another division would give other shares.\nEnergy to take in a cation from MoO₃ (space group 52, relaxed in r²SCAN in VASP) and TiO₂ (space group 136, relaxed in r²SCAN in VASP): +0.11 ± 0.03 eV. It includes what the fast quench leaves in the glass.\nr²SCAN's root mean square force on the melted atoms was 0.16 eV/Å before it relaxed them. The largest force left in a cell has a median of 0.10 eV/Å, and is at most 1.54.", "run_times": ["melt and quench of 2 cells with the learned potential PET-MAD, 64 runs (170 atoms): 2,052 to 5,872 s each on 4 vCPUs (AMD EPYC, Intel Xeon).", "r²SCAN relaxation in our DFT code, 127 runs (170 atoms): 117 to 719 s each on 16 vCPUs (AMD EPYC, Intel Xeon).", "HSE06 single point in our DFT code, 4 runs (170 atoms): 478 to 1,026 s each on 16 vCPUs (AMD EPYC, Intel Xeon)."]}